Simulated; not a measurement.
{"material": "amorphous SiO₂/largely crystalline HfO₂ with an oxide layer of 50% B and 50% Bi", "family": "dipole layers between amorphous silica and largely crystalline hafnia", "design": {"dopant": "Bi", "codopant": "B", "share": 50}, "added_cations_1e14_per_cm2": {"B": 3.63, "Bi": 3.63}, "method": "Learned potentials made this structure. NEP89 quenched the two films, and PET-MAD relaxed them, and then, with every mass set to 25 u, melted the middle of the stack at 5000 K, held it at 3200 K for 4.5 ps, cooled it to 1400 K in 9 ps and then to 100 K, and relaxed it. r²SCAN at 500 eV (PAW, Γ point, dipole correction) then relaxed it for up to 12 steps, towards 0.12 eV/Å. Atoms tagged 0 stayed where the potentials put them, and those tagged 2 moved as one body. The undoped stacks' and crystalline oxides' values were calculated beforehand in the DFT code, with the same PAW files. A threshold shift is the vacuum step of a blank, which is the same stack with a layer of HfO₂, less this stack's.", "check_against_measurements": "This method missed its check: for six elements, differences between mean shifts were 0.32 V off, where 0.25 was allowed and predicting no change gives 0.44. That supports a large change's direction, and not its size. The other quantities are unchecked. No measured shift was compared for B. No measured shift was compared for Bi.", "limits": "There is no silicon channel, gate metal or fixed charge, and the layer was put at the interface by hand. The potentials have no explicit long-range electrostatics. PET-MAD's energies favour large dipoles more than r²SCAN's do, so it probably exaggerates differences between layers. The slab's free faces can set its gap. The melt's height is fixed by an assumed volume for each oxide, which the added thickness mostly repeats.", "note": "This is one small glass. Its step scatters from glass to glass by 0.6 to 1.2 V, depending on the layer, so only the mean of many is a prediction. A state's shares are as the DFT code divides it among the atoms, and another division would give other shares.", "zero_of_the_shifts": "The blank only adds HfO₂ to HfO₂, which should shift nothing, yet its vacuum step lies 0.26 ± 0.05 V from that of the stack with no layer, for an unknown cause. So the zero of these shifts is unsure by about that much, and those from the blank were mostly more negative than the measured ones.", "threshold_shift_of_all_cells_V": {"mean": -0.601, "standard_error": 0.066, "cells": 128, "mean_from_the_stack_with_no_layer": -0.336}, "r2SCAN": {"vacuum_step_hafnia_less_silica_eV": -1.687, "slab_gap_eV": 3.398, "highest_filled_state_shares": {"Si": 0.01, "O": 0.81, "Hf": 0.03, "B": 0.0, "Bi": 0.15}, "lowest_empty_state_shares": {"Si": 0.02, "O": 0.41, "Hf": 0.03, "B": 0.0, "Bi": 0.54}, "threshold_shift_V": 0.725, "largest_force_left_eV_per_angstrom": 0.067, "dopants": {"B": {"effective_coordination_number": 2.99, "oxygen_bond_angstrom": 1.376, "share_of_its_oxygens_on_Si": 0.33, "share_of_its_oxygens_on_Hf": 0.67}, "Bi": {"effective_coordination_number": 3.44, "oxygen_bond_angstrom": 2.169, "share_of_its_oxygens_on_Si": 0.6, "share_of_its_oxygens_on_Hf": 0.53}}, "Si_O_Si_bridges": 39, "oxygens_on_one_Si": 18, "O_O_bonds": 0}, "structure_from_the_learned_potentials": {"cell_angstrom": [10.5, 10.5, 29.0], "elements": "Si O Si O O Si Si O Si O O O O Si O Si O O O O Si O Si O O Si Si Si O O O O Si O O Si O O O Si O O O Si O Si O O O O O O O Si Si O O O O O O O Si Si Si O Si O O Si O O Hf Hf Hf Hf Hf O O O Hf Hf O Hf Hf O O O O O O Hf O O O O O O Hf Hf O Hf O O O O O O Hf O O O Hf O Hf O Hf Hf O O O O O Hf O Hf O O O O O Hf Hf O Hf Hf O O O O O O O O O B Bi O O O B O O B O O B Bi Bi Bi O O O O", "tags": "11110010100100000000010111100001010100101010001010110011000111111111001122212222211122112112121211111212111212122212112122121212122112212111212211111111111111111111", "positions_angstrom": [[7.927, 5.209, 8.666], [4.144, 0.359, 14.874], [0.262, 7.604, 14.454], [4.856, 5.919, 14.326], [0.617, 8.298, 5.694], [5.634, 7.336, 8.374], [3.262, 1.712, 15.266], [6.863, 6.361, 8.824], [10.369, 5.359, 16.464], [8.092, 10.269, 7.77], [0.619, 5.64, 5.829], [4.903, 7.995, 9.643], [3.835, 1.949, 5.203], [0.667, 4.243, 6.66], [4.625, 6.351, 7.548], [8.202, 0.136, 6.176], [4.425, 3.103, 7.445], [7.179, 9.641, 5.364], [0.771, 4.534, 8.258], [8.822, 2.155, 8.404], [4.677, 1.736, 8.283], [8.161, 4.452, 10.078], [8.435, 2.931, 7.037], [1.668, 0.835, 9.758], [1.995, 1.981, 14.309], [0.232, 6.039, 11.937], [2.737, 1.688, 10.631], [1.352, 7.004, 6.29], [7.817, 1.752, 6.053], [5.42, 7.312, 5.202], [9.778, 3.491, 6.337], [2.344, 8.784, 9.964], [3.579, 0.453, 5.846], [9.351, 0.568, 12.438], [2.006, 3.444, 6.227], [3.669, 8.041, 10.705], [9.753, 10.49, 5.695], [1.272, 7.04, 7.923], [4.133, 8.912, 12.005], [5.799, 8.831, 5.768], [3.465, 6.524, 11.268], [2.869, 7.014, 5.741], [2.263, 3.22, 10.984], [7.788, 0.97, 8.818], [6.238, 1.427, 8.607], [0.658, 9.84, 6.191], [6.566, 5.258, 12.066], [2.009, 0.063, 5.637], [9.273, 6.039, 8.278], [0.725, 9.852, 7.8], [8.018, 0.444, 10.297], [0.119, 6.115, 15.07], [3.978, 0.544, 7.424], [3.627, 3.347, 6.049], [9.438, 2.145, 12.8], [0.217, 2.647, 11.939], [5.976, 8.555, 7.361], [4.214, 4.76, 5.45], [7.401, 4.099, 7.56], [9.145, 5.655, 12.223], [8.796, 5.094, 16.711], [4.044, 1.916, 9.733], [7.974, 4.587, 11.683], [0.322, 6.012, 8.77], [9.012, 10.047, 11.215], [1.176, 4.79, 12.352], [1.164, 9.828, 9.412], [8.197, 3.114, 12.341], [4.566, 9.791, 5.286], [4.319, 6.324, 5.946], [8.223, 8.776, 11.793], [0.425, 6.298, 10.347], [6.803, 4.44, 22.266], [9.39, 2.687, 23.365], [4.14, 9.689, 23.357], [10.476, 6.106, 19.627], [9.392, 9.686, 23.362], [8.243, 0.94, 23.79], [5.394, 6.188, 21.782], [2.672, 6.189, 21.977], [1.556, 4.44, 22.269], [4.863, 6.117, 19.429], [4.096, 0.971, 19.94], [10.386, 2.508, 19.49], [9.389, 6.186, 23.364], [5.434, 4.442, 23.741], [8.752, 9.067, 18.936], [1.485, 4.666, 20.121], [0.183, 7.942, 23.731], [0.53, 6.211, 17.701], [5.816, 4.262, 16.816], [1.556, 7.94, 22.261], [7.086, 0.628, 16.328], [8.242, 4.44, 23.792], [6.323, 6.379, 18.028], [0.183, 4.435, 23.738], [4.297, 2.948, 15.506], [1.304, 0.921, 20.147], [5.232, 6.485, 16.176], [0.443, 2.174, 15.83], [1.948, 2.898, 18.762], [6.805, 7.935, 22.262], [3.805, 4.214, 19.657], [2.669, 2.692, 21.981], [7.253, 2.668, 18.442], [4.64, 2.359, 17.765], [3.815, 6.158, 17.644], [0.145, 2.682, 21.783], [5.492, 2.587, 19.63], [7.924, 6.186, 21.971], [6.843, 8.097, 20.12], [5.39, 2.698, 21.781], [6.806, 0.94, 22.263], [2.669, 9.69, 21.969], [0.045, 9.749, 19.686], [5.432, 0.941, 23.73], [7.814, 0.714, 18.208], [2.684, 0.903, 18.505], [8.243, 7.932, 23.79], [9.399, 4.264, 19.352], [7.918, 2.691, 21.976], [2.993, 7.943, 23.788], [9.922, 1.738, 17.565], [4.14, 2.691, 23.367], [9.259, 0.93, 19.833], [1.554, 0.939, 22.263], [1.271, 9.931, 18.149], [2.993, 0.938, 23.788], [9.312, 8.312, 14.483], [0.142, 9.691, 21.777], [5.434, 7.94, 23.734], [5.586, 9.791, 16.279], [7.57, 4.724, 18.226], [2.992, 4.443, 23.798], [4.141, 6.19, 23.367], [5.142, 9.643, 19.663], [5.392, 9.685, 21.774], [3.956, 9.936, 17.827], [0.702, 3.986, 16.334], [6.37, 4.518, 20.018], [0.148, 6.185, 21.784], [9.629, 2.241, 14.389], [0.183, 0.935, 23.737], [7.916, 9.687, 21.98], [0.878, 7.891, 20.068], [1.211, 3.54, 11.78], [2.792, 9.911, 13.245], [2.31, 1.4, 16.577], [10.326, 9.59, 10.335], [8.588, 6.72, 19.267], [4.96, 3.202, 16.705], [4.144, 7.912, 19.786], [6.594, 0.848, 20.05], [2.483, 3.939, 19.461], [3.158, 1.003, 12.003], [6.402, 9.64, 18.121], [8.013, 7.975, 19.397], [4.437, 5.056, 12.492], [7.607, 7.691, 13.501], [2.427, 8.07, 17.239], [6.532, 8.159, 15.51], [0.635, 7.32, 12.848], [1.395, 8.436, 15.227], [4.132, 8.173, 15.96]]}, "structure_after_r2SCAN": {"cell_angstrom": [10.5, 10.5, 29.0], "elements": "Si O Si O O Si Si O Si O O O O Si O Si O O O O Si O Si O O Si Si Si O O O O Si O O Si O O O Si O O O Si O Si O O O O O O O Si Si O O O O O O O Si Si Si O Si O O Si O O Hf Hf Hf Hf Hf O O O Hf Hf O Hf Hf O O O O O O Hf O O O O O O Hf Hf O Hf O O O O O O Hf O O O Hf O Hf O Hf Hf O O O O O Hf O Hf O O O O O Hf Hf O Hf Hf O O O O O O O O O B Bi O O O B O O B O O B Bi Bi Bi O O O O", "tags": "11110010100100000000010111100001010100101010001010110011000111111111001122212222211122112112121211111212111212122212112122121212122112212111212211111111111111111111", "positions_angstrom": [[7.941, 5.235, 8.609], [3.85, 0.355, 14.648], [0.011, 7.644, 14.298], [4.686, 5.897, 14.057], [0.617, 8.298, 5.694], [5.634, 7.336, 8.374], [2.978, 1.733, 14.968], [6.863, 6.361, 8.824], [10.088, 5.376, 16.234], [8.092, 10.269, 7.77], [0.619, 5.64, 5.829], [4.899, 8.014, 9.633], [3.835, 1.949, 5.203], [0.667, 4.243, 6.66], [4.625, 6.351, 7.548], [8.202, 0.136, 6.176], [4.425, 3.103, 7.445], [7.179, 9.641, 5.364], [0.771, 4.534, 8.258], [8.822, 2.155, 8.404], [4.677, 1.736, 8.283], [8.216, 4.477, 10.0], [8.435, 2.931, 7.037], [1.628, 0.841, 9.738], [1.711, 2.037, 14.031], [0.094, 6.013, 11.882], [2.714, 1.661, 10.613], [1.352, 7.004, 6.29], [7.817, 1.752, 6.053], [5.42, 7.312, 5.202], [9.778, 3.491, 6.337], [2.318, 8.796, 9.96], [3.579, 0.453, 5.846], [9.322, 0.534, 12.388], [2.006, 3.444, 6.227], [3.626, 7.989, 10.647], [9.753, 10.49, 5.695], [1.272, 7.04, 7.923], [4.056, 8.753, 12.028], [5.799, 8.831, 5.768], [3.373, 6.436, 11.055], [2.869, 7.014, 5.741], [2.201, 3.156, 11.047], [7.788, 0.97, 8.818], [6.238, 1.427, 8.607], [0.658, 9.84, 6.191], [6.455, 5.246, 11.886], [2.009, 0.063, 5.637], [9.268, 6.058, 8.161], [0.725, 9.852, 7.8], [7.986, 0.44, 10.29], [-0.09, 6.133, 14.861], [3.978, 0.544, 7.424], [3.627, 3.347, 6.049], [9.266, 2.141, 12.628], [0.008, 2.722, 11.763], [5.976, 8.555, 7.361], [4.214, 4.76, 5.45], [7.401, 4.099, 7.56], [9.024, 5.586, 12.204], [8.507, 5.114, 16.435], [4.011, 1.951, 9.718], [7.869, 4.553, 11.571], [0.292, 6.013, 8.73], [8.974, 10.009, 11.168], [1.078, 4.789, 12.296], [1.136, 9.83, 9.4], [7.984, 3.036, 12.147], [4.566, 9.791, 5.286], [4.319, 6.324, 5.946], [8.162, 8.73, 11.681], [0.3, 6.289, 10.304], [6.425, 4.466, 21.981], [9.012, 2.712, 23.08], [3.762, 9.715, 23.072], [10.108, 6.13, 19.37], [9.014, 9.712, 23.077], [7.865, 0.966, 23.505], [5.016, 6.213, 21.496], [2.294, 6.215, 21.692], [1.178, 4.466, 21.983], [4.534, 6.121, 19.129], [3.75, 0.996, 19.659], [10.049, 2.539, 19.219], [9.011, 6.211, 23.079], [5.056, 4.468, 23.456], [8.398, 9.106, 18.649], [1.131, 4.677, 19.834], [-0.195, 7.968, 23.446], [0.203, 6.249, 17.474], [5.538, 4.266, 16.53], [1.178, 7.966, 21.976], [6.767, 0.657, 16.046], [7.864, 4.466, 23.507], [6.014, 6.393, 17.746], [-0.195, 4.461, 23.453], [4.028, 2.957, 15.204], [0.952, 0.94, 19.872], [4.942, 6.504, 15.9], [0.186, 2.212, 15.618], [1.614, 2.903, 18.487], [6.427, 7.96, 21.977], [3.455, 4.224, 19.384], [2.291, 2.718, 21.696], [6.929, 2.679, 18.182], [4.331, 2.386, 17.474], [3.512, 6.132, 17.356], [-0.233, 2.708, 21.497], [5.151, 2.608, 19.342], [7.546, 6.211, 21.686], [6.489, 8.13, 19.829], [5.012, 2.724, 21.496], [6.428, 0.965, 21.978], [2.291, 9.716, 21.684], [-0.302, 9.774, 19.403], [5.054, 0.967, 23.444], [7.487, 0.728, 17.935], [2.348, 0.918, 18.227], [7.865, 7.958, 23.505], [9.048, 4.29, 19.081], [7.54, 2.717, 21.691], [2.615, 7.969, 23.503], [9.617, 1.759, 17.306], [3.762, 2.717, 23.082], [8.918, 0.962, 19.557], [1.176, 0.965, 21.978], [0.936, 9.951, 17.872], [2.615, 0.964, 23.503], [9.043, 8.298, 14.349], [-0.236, 9.716, 21.492], [5.056, 7.966, 23.448], [5.299, 9.802, 15.996], [7.249, 4.723, 17.925], [2.614, 4.469, 23.513], [3.763, 6.216, 23.082], [4.799, 9.665, 19.375], [5.014, 9.711, 21.489], [3.628, 9.953, 17.555], [0.441, 4.013, 16.155], [6.022, 4.541, 19.723], [-0.23, 6.211, 21.499], [9.374, 2.33, 14.214], [-0.195, 0.96, 23.451], [7.538, 9.713, 21.695], [0.518, 7.921, 19.802], [1.09, 3.524, 11.738], [2.597, 9.799, 13.078], [2.044, 1.424, 16.295], [10.299, 9.569, 10.309], [8.246, 6.764, 18.99], [4.674, 3.214, 16.411], [3.809, 7.924, 19.466], [6.242, 0.865, 19.775], [2.137, 3.953, 19.181], [3.184, 0.901, 11.929], [6.072, 9.668, 17.843], [7.66, 8.011, 19.107], [4.33, 4.962, 12.258], [7.389, 7.636, 13.305], [2.147, 8.086, 17.031], [6.251, 8.156, 15.261], [0.453, 7.356, 12.72], [1.112, 8.511, 15.074], [3.824, 8.179, 15.691]]}, "run_times": ["melt and quench of 2 cells with the learned potential PET-MAD, 64 runs (164 atoms): 2,165 to 8,249 s each on 4 vCPUs (AMD EPYC, Intel Xeon).", "r²SCAN relaxation, 128 runs (164 atoms): 113 to 926 s each on 16 vCPUs (AMD EPYC, Intel Xeon).", "HSE06 single point, 4 runs (164 atoms): 850 to 1,168 s each on 16 vCPUs (Intel Xeon)."]}